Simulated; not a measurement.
{"formula": "Sr3BiV3O12", "space_group": "C2/m", "property": "electric field gradients and quadrupole couplings", "method": {"name": "r²SCAN", "program": "dft", "known_error": "In our tests on 74 crystals, 83 quadrupole couplings of various elements lay typically 10% from the measured ones, and within 25% four times in five, though small ones can be far off."}, "notes": ["The gradients are for atoms at rest. Vzz is the tensor's principal value of largest size. A coupling is the size of eQVzz/h, for the isotope's tabulated quadrupole moment Q (Stone, IAEA, INDC(NDS)-0833, 2021, and for Bi arXiv:2503.19488). A site's number counts its element's sites in the structure's order. The gradients are calculated with harder PAW data than usual, which can change the gradients at elements other than Bi by about a tenth.", "Spin–orbit coupling is left out, which can move the gradients at and beside Bi. In our tests it moved some heavy elements' by next to nothing, and Bi's in Bi₂Se₃ by over half.", "The remaining notes are on the crystal's structure and ground state.", "With spin–orbit coupling a gap in r²SCAN is usually too narrow, so it needn't be nearer the real one than the gap without."], "caution": "Some of these results are doubtful; see the notes after them.", "structure": {"cell": {"a": 9.83, "b": 16.88, "c": 7.329, "beta": 117.1}, "sites": [["Sr", "4i", 0.194, 0, 0.6216], ["Sr", "8j", 0.2074, 0.3431, 0.5978], ["Bi", "4g", 0, 0.3163, 0], ["V", "4i", 0.396, 0, 0.2099], ["V", "8j", 0.0892, 0.168, 0.7855], ["O", "4i", 0.2595, 0, 0.9736], ["O", "4i", 0.3185, 0, 0.3772], ["O", "8j", 0.0225, 0.2511, 0.3201], ["O", "8j", 0.0005, 0.4127, 0.2418], ["O", "8j", 0.0274, 0.0896, 0.3163], ["O", "8j", 0.1582, 0.1842, 0.0411], ["O", "8j", 0.2415, 0.16, 0.7267]], "relaxed_in": "r²SCAN", "starting_structure": "a calculated one from the Materials Project"}, "values": {"sites": {"Sr1": {"Vzz_1e21_V_per_m2": -11.1, "asymmetry": 0.35, "isotope": "87Sr", "quadrupole_coupling_size_MHz": 82.2, "highest_NQR_line_MHz": 13.6}, "Sr2": {"Vzz_1e21_V_per_m2": -9.18, "asymmetry": 0.5, "isotope": "87Sr", "quadrupole_coupling_size_MHz": 67.7, "highest_NQR_line_MHz": 11.1}, "Bi": {"Vzz_1e21_V_per_m2": -16.9, "asymmetry": 0.65, "Vzz_axis": "at 52° to its shortest bond (to O)", "isotope": "209Bi", "quadrupole_coupling_size_MHz": 172, "highest_NQR_line_MHz": 27.7}, "V1": {"Vzz_1e21_V_per_m2": 1.44, "asymmetry": 0.3, "isotope": "51V", "quadrupole_coupling_size_MHz": 1.81, "highest_NQR_line_MHz": 0.385}, "V2": {"Vzz_1e21_V_per_m2": 3.97, "asymmetry": 0.99, "isotope": "51V", "quadrupole_coupling_size_MHz": 4.99, "highest_NQR_line_MHz": 0.955}, "O1": {"Vzz_1e21_V_per_m2": -1.11, "asymmetry": 0.06, "isotope": "17O", "quadrupole_coupling_size_MHz": 0.689, "highest_NQR_line_MHz": 0.207}, "O2": {"Vzz_1e21_V_per_m2": -3.44, "asymmetry": 0.14, "isotope": "17O", "quadrupole_coupling_size_MHz": 2.13, "highest_NQR_line_MHz": 0.636}, "O3": {"Vzz_1e21_V_per_m2": 1.1, "asymmetry": 0.67, "isotope": "17O", "quadrupole_coupling_size_MHz": 0.684, "highest_NQR_line_MHz": 0.191}, "O4": {"Vzz_1e21_V_per_m2": 2.02, "asymmetry": 0.72, "isotope": "17O", "quadrupole_coupling_size_MHz": 1.25, "highest_NQR_line_MHz": 0.346}, "O5": {"Vzz_1e21_V_per_m2": -2.51, "asymmetry": 0.29, "isotope": "17O", "quadrupole_coupling_size_MHz": 1.56, "highest_NQR_line_MHz": 0.459}, "O6": {"Vzz_1e21_V_per_m2": -2.88, "asymmetry": 0.5, "isotope": "17O", "quadrupole_coupling_size_MHz": 1.78, "highest_NQR_line_MHz": 0.512}, "O7": {"Vzz_1e21_V_per_m2": 1.46, "asymmetry": 0.85, "isotope": "17O", "quadrupole_coupling_size_MHz": 0.906, "highest_NQR_line_MHz": 0.246}}}, "ground_state": {"method": "r²SCAN", "program": "dft", "energy_above_hull_meV_per_atom": 77, "magnetic_order": "none"}, "notes_on_the_results": {"notes": ["By Löwdin's projections, Bi's p orbital along the axis of Vzz holds 0.50 electrons, and the two across it 0.46 each on average. These counts move charge from anions to cations, so they compare only between sites with like neighbours, and to about 0.03 electron. In our tests an imbalance of under 0.2 electron followed the gradient poorly.", "Where the asymmetry is near 1, Vzz's sign and axis say little.", "The remaining notes are on the crystal's structure and ground state.", "The ground state's band edges weren't searched for again with spin–orbit coupling, so its gap with that may be too wide.", "Without spin–orbit coupling, a wide gap in r²SCAN of an oxide of Bi is typically within about 10% of the measured edge of absorption."]}, "run_times": {"this_property": ["r²SCAN single point with electric field gradients (38 atoms, 80 k-points, 800 eV cutoff): 44 s on 16 vCPUs (AMD EPYC).", "r²SCAN single point (38 atoms, 80 k-points): 25 s on 16 vCPUs (AMD EPYC).", "Together these used 18 vCPU-minutes."]}}